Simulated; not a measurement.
{"formula": "Ca2Rh4CuSb3", "space_group": "P-4m2", "property": "Mössbauer parameters", "of": {"nucleus": "121Sb"}, "method": {"name": "r²SCAN", "program": "dft", "known_error": "In our tests its isomer shifts missed 16 measured ones by 0.5 mm/s on average, and its quadrupole couplings missed 83 measured ones of various elements, three of them Sb's, by 10% in the median."}, "notes": ["The parameters are for atoms at rest. Velocities are for the γ ray of 37.13 keV. The coupling is eQVzz, for the ground level's tabulated quadrupole moment Q of −543 mb (Stone, IAEA, INDC(NDS)-0833, 2021). A site's number counts its element's sites in the structure's order.", "The isomer shift is against InSb, from the density at the nucleus by a straight line that is fitted to the measured shifts of 16 sites. In our tests that line put InSb itself at +0.47 mm/s, and not at zero. How well it ranks similar crystals hasn't been tested.", "Spin–orbit coupling is left out, which can move the gradients at and beside Sb. In our tests it moved some heavy elements' by next to nothing, and Bi's in Bi₂Se₃ by over half."], "structure": {"cell": {"a": 4.273, "c": 10.935}, "sites": [["Ca", "2g", 0, 0.5, 0.264], ["Rh", "1a", 0, 0, 0], ["Rh", "1b", 0.5, 0.5, 0], ["Rh", "2g", 0, 0.5, 0.6307], ["Cu", "1c", 0.5, 0.5, 0.5], ["Sb", "1d", 0, 0, 0.5], ["Sb", "2g", 0, 0.5, 0.8634]], "relaxed_in": "r²SCAN", "starting_structure": "a calculated one from the Alexandria database"}, "values": {"sites": {"Sb1": {"isomer_shift_mm_per_s": 1.81, "quadrupole_coupling_mm_per_s": 3.69, "Vzz_1e21_V_per_m2": -8.42, "asymmetry": 0, "Vzz_axis": "along c"}, "Sb2": {"isomer_shift_mm_per_s": 2.03, "quadrupole_coupling_mm_per_s": 4.72, "Vzz_1e21_V_per_m2": -10.8, "asymmetry": 0.18, "Vzz_axis": "along c (towards a neighbouring Rh)"}}, "mean_isomer_shift_mm_per_s": 1.96}, "ground_state": {"method": "r²SCAN", "program": "dft", "energy_above_hull_meV_per_atom": 38, "magnetic_order": "none"}, "notes_on_the_results": {"notes": ["By Löwdin's projections, Sb1's valence shell holds 1.54 s and 3.54 p electrons, of which the p orbital along the axis of Vzz holds 1.22 electrons, and the two across it 1.16 each on average; Sb2's valence shell holds 1.52 s and 3.48 p electrons, of which the p orbital along the axis of Vzz holds 1.17 electrons, and the two across it 1.15 each on average. These counts move charge from anions to cations, so they compare only between sites with like neighbours, and to about 0.03 electron. In our tests an imbalance of under 0.2 electron followed the gradient poorly. In a few test crystals an s electron was worth about −19 mm/s of shift, and a p electron +1."]}, "run_times": {"this_property": ["r²SCAN single point with electric field gradients, 2 runs (10 atoms): 20 s (968 k-points) and 30 s (1,960 k-points) on 16 vCPUs (AMD EPYC).", "r²SCAN single point (10 atoms, 432 k-points): 40 s on 4 vCPUs (AMD EPYC).", "Together these used 16 vCPU-minutes."]}}